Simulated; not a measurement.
{"formula": "MgHfO3", "space_group": "R-3", "property": "large polarons", "method": {"name": "r²SCAN, by Fröhlich's model and Feynman's solution of it, from the band masses, the Born charges and the vibrations at Γ", "program": "dft", "known_error": "In our tests on six simple semiconductors and halides, the electrons' coupling lay within 20% of the value that follows from measurements in five (listed by Devreese, arXiv:cond-mat/0004497) and was half of it in CuCl (whose measured phonon we took from memory), and holes, edges of d or f bands and compounds of Pb, Bi or Po weren't tested."}, "notes": ["Spin–orbit coupling is left out. Where an edge is made of the levels of Hf, other than s levels, it can change that carrier's mass severalfold, and the other values change with the mass.", "Masses are in electron masses, at the polar phonons' energy from each band edge, and α is the Fröhlich coupling. The model leaves out short-range forces, which can trap a carrier whatever its α.", "Here k is in the reciprocal vectors of the cell that is given.", "The remaining notes are on the crystal's structure and ground state.", "The gap in r²SCAN is typically 20 to 30% too narrow, by our tests."], "caution": "The crystal's structure or ground state is in some doubt; see the notes after the results.", "values": {"electron_frohlich_coupling": 4.8, "electron_polaron_binding_meV": 414, "electron_polaron_mass_m_e": null, "hole_frohlich_coupling": null, "hole_polaron_binding_meV": null, "hole_polaron_mass_m_e": null, "mean_longitudinal_polar_phonon_meV": 81}, "structure": {"cell": {"a": 5.303, "c": 14.121}, "sites": [["Mg", "6c", 0, 0, 0.145], ["Hf", "6c", 0, 0, 0.3564], ["O", "18f", 0.0057, 0.3028, 0.2513]], "relaxed_in": "r²SCAN", "starting_structure": "a calculated one from the Alexandria database"}, "ground_state": {"method": "r²SCAN", "program": "dft", "energy_above_hull_meV_per_atom": 56, "magnetic_order": "none"}, "notes_on_the_results": {"notes": ["ε∞ is 3.71 and ε₀ is 13.9, and 1/ε∞ − 1/ε₀, as a mean over directions, is 0.198. The longitudinal polar modes that screen most lie between 61 and 89 meV.", "Electrons, at a point near k = (0.22, 0.34, 0.58): the conductivity mass is 2.9, and α uses ⟨√m⟩² = 3.4. Summed over the polar modes, α is 4.80, and with a mean phonon of 80 meV the length √(ħ/2mω) is 3.7 Å. The polaron is bound by 414 meV, and its mass is 15. With the band's anisotropy, the coupling adds to the polaron's mass, to first order, as α = 6.60 would in a round band. By direction and band, the masses run from about 1.0 to 12 or more, so one mass stands for them only roughly. The polaron's mass counts as no value, since at so strong a coupling it rises steeply with any error in α, and the carrier may trap itself. Another valley at Γ, 0.13 eV further from the gap, is left out.", "Holes, at a point near k = (0.29, 0.24, 0.38): the conductivity mass is 4.6, and α uses ⟨√m⟩² = 4.2. Summed over the polar modes, α is 5.25, and with a mean phonon of 81 meV the length √(ħ/2mω) is 3.4 Å. The polaron is bound by 459 meV, and its mass is 35. With the band's anisotropy, the coupling adds to the polaron's mass, to first order, as α = 7.19 would in a round band. By direction and band, the masses run from about 1.1 to 20 or more, so one mass stands for them only roughly. The polaron's mass is unsure, since at so strong a coupling it rises steeply with any error in α, and the carrier may trap itself. Many carriers would lie further from the edge than the band was followed, so the conductivity mass and the polaron's mass are rough. None of these numbers for the holes counts as a value, since in r²SCAN another valley at a point near k = (0.01, 0.37, 0.46), or a flat stretch of the band, lies within 0.05 eV of their edge, and the model leaves that out.", "Each band within 0.12 eV of an edge is calculated out to 0.4 Å⁻¹ from it, and interpolated smoothly between the calculated directions. The conductivity mass is from the carriers' mean squared speed in those bands, by Boltzmann's weights. Their kT is set to two fifths of the phonons' energy, so that a parabolic band's current would be carried at that energy.", "For the coupling and the range of masses, a band is taken as a parabola in each direction, which understates α and the polaron's mass where it flattens further out. Where it doesn't reach the phonons' energy, the parabola is fitted where it comes nearest to that, and is rough. In the coupling, a split-off band counts by its Boltzmann factor at 300 K, or is left out if it's over 0.04 eV away and flat in some direction. A polaron's mass is the conductivity mass times the factor that Feynman's whole solution gives for the ellipsoid that best fits its band.", "The remaining notes are on the crystal's structure and ground state.", "Another structure of this formula, one from Alexandria in space group R3c, lies 24 meV per atom below the crystal."]}, "run_times": {"this_property": ["r²SCAN DFPT Γ-point phonons, permittivity and Born charges with their ground state (10 atoms, 98 k-points, further k-points of its own for the field's response): 20 s on 16 vCPUs (AMD EPYC).", "r²SCAN single point with band energies, 2 runs (10 atoms, 98 k-points, bands at 393 k-points): 8 to 25 s each on 16 vCPUs.", "r²SCAN single point with band energies, 7 runs (10 atoms, 98 k-points): from 7 s (bands at 3 k-points) to 9 s (bands at 30 k-points) on 4 vCPUs (AMD EPYC), summing to 55 s.", "r²SCAN single point with band energies (10 atoms, 98 k-points, bands at 30 k-points): 8 s on 4 vCPUs (Intel Xeon).", "Together these used 18 vCPU-minutes."]}}